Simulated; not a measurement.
{"formula": "BrF3", "space_group": "Cmc2_1", "property": "Bader charges", "method": {"name": "r²SCAN+rVV10, with Bader's analysis of the density", "program": "our DFT code", "known_error": "In our tests on over 100 crystals, our DFT code's and VASP's mean charges of an element differed by 0.01 e in the median, and by about 0.3 e at most, in perchlorates, where our DFT code's match a calculation with all the electrons."}, "notes": ["Sites are numbered by element in the order of the structure's list, and are given only where an element's atoms differ by 0.05 e or more.", "A Bader charge is not an oxidation state: in a salt it's usually smaller, and in an alloy it also counts how the atoms share the space.", "Our own script averages the atoms' charges, and gives any maximum of the density on a bond between two like atoms of a non-metal or metalloid to those atoms.", "The remaining notes are on the crystal's structure and ground state.", "The gap of a halide in r²SCAN+rVV10 is typically 25 to 35% too narrow, by our tests."], "structure": {"cell": {"a": 5.159, "b": 7.319, "c": 6.318}, "sites": [["Br", "4a", 0, 0.1582, 0], ["F", "4a", 0, 0.0805, 0.6562], ["F", "4a", 0, 0.2569, 0.2541], ["F", "4a", 0, 0.3847, 0.8897]], "relaxed_in": "r²SCAN+rVV10", "starting_structure": "a measured one from the Crystallography Open Database"}, "values": {"mean_charges_e": {"Br": 1.6, "F": -0.53}, "charges_of_unlike_sites_e": {"F1": -0.59, "F2": -0.5, "F3": -0.52}, "mean_basin_volumes_Å3": {"Br": 17.7, "F": 14.0}}, "ground_state": {"method": "r²SCAN+rVV10", "program": "our DFT code", "energy_above_hull_meV_per_atom": 0, "magnetic_order": "none"}, "notes_on_the_results": {"notes": ["The remaining notes are on the crystal's structure and ground state.", "Its volume ends 7% smaller than in the measured structure from which it began. The calculation leaves out thermal and zero-point expansion."]}, "run_times": {"this_property": ["Our DFT code, r²SCAN+rVV10 single point with Bader charges (8 atoms, 294 k-points): 13 s on 4 vCPUs (AMD EPYC)."]}}